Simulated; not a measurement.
{"formula": "PtPSe4", "space_group": "C2/m", "property": "Bader charges", "method": {"name": "r²SCAN+rVV10, with Bader's analysis of the density", "program": "our DFT code", "known_error": "In our tests on over 100 crystals, our DFT code's and VASP's mean charges of an element differed by 0.01 e in the median, and by about 0.3 e at most, in perchlorates, where our DFT code's match a calculation with all the electrons."}, "notes": ["A Bader charge is not an oxidation state: in a salt it's usually smaller, and in an alloy it also counts how the atoms share the space.", "Our own script averages the atoms' charges, and gives any maximum of the density on a bond between two like atoms of a non-metal or metalloid to those atoms.", "Electrons between the atoms, as in an electride, count as an atom's unless the density has a maximum there.", "The values leave out spin–orbit coupling."], "structure": {"cell": {"a": 13.196, "b": 3.554, "c": 6.144, "beta": 116.85}, "sites": [["Pt", "2a", 0, 0, 0], ["P", "2d", 0, 0.5, 0.5], ["Se", "4i", 0.1229, 0, 0.786], ["Se", "4i", 0.3798, 0, 0.714]], "relaxed_in": "r²SCAN+rVV10", "starting_structure": "a calculated one from the Alexandria database"}, "values": {"mean_charges_e": {"Pt": 0.18, "P": 0.47, "Se": -0.16}, "mean_basin_volumes_Å3": {"Pt": 17.1, "P": 13.7, "Se": 24.5}}, "ground_state": {"method": "r²SCAN+rVV10", "program": "our DFT code", "energy_above_hull_meV_per_atom": 93, "magnetic_order": "none"}, "run_times": {"this_property": ["Our DFT code, r²SCAN+rVV10 single point with Bader charges (6 atoms, 768 k-points): 8 s on 16 vCPUs (AMD EPYC)."]}}